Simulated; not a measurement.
{"formula": "K2LiV5O14·5H2O", "space_group": "P-1", "property": "relaxed structure and formation energy", "method": {"name": "r²SCAN", "program": "dft", "known_error": "On oxides and halides in our tests, it missed measured formation enthalpies by 0.07 eV per atom and volumes by 1% on average. Its competing phases and elements may have used any of our builds. Put on one zero, their energies agreed within 0.13 meV per atom in nine of ten, but about one magnetic run in fifty ended in another state."}, "notes": ["The hull is built from a list of measured and predicted phases of these elements, in the same method. Most of those were relaxed by a learned potential and then loosely by DFT, which in a few left the potential's cell as it was.", "In our tests the cohesive energies of 22 transition metals missed by 0.4 eV per atom on average, and a compound carries its elements' errors in proportion.", "The formation energy leaves out zero-point energy, which matters with so much hydrogen.", "A label such as K1 counts that element's sites, in the structure's order.", "The formation energy is relative to bcc K, bcc Li, bcc V, O₂ molecules and H₂ molecules.", "Our list of phases has no other structure of this formula, so none was compared.", "In a chromate or an alkali metal's vanadate, the gap in r²SCAN can be too wide, as four were by 15 to 23% in our tests."], "structure": {"cell": {"a": 8.427, "b": 10.04, "c": 10.807, "alpha": 69.11, "beta": 87.24, "gamma": 67.45}, "sites": [["K", "2i", 0.1762, 0.2135, 0.4823], ["K", "2i", 0.2545, 0.8185, 0.9253], ["Li", "2i", 0.0603, 0.3399, 0.1283], ["V", "2i", 0.1681, 0.7922, 0.2733], ["V", "2i", 0.31, 0.4971, 0.5187], ["V", "2i", 0.3767, 0.7929, 0.5014], ["V", "2i", 0.4682, 0.1989, 0.7704], ["V", "2i", 0.4717, 0.5054, 0.2494], ["O", "2i", 0.0248, 0.1072, 0.7971], ["O", "2i", 0.0235, 0.4809, 0.2437], ["O", "2i", 0.0461, 0.7973, 0.7265], ["O", "2i", 0.0794, 0.1958, 0.0269], ["O", "2i", 0.1227, 0.6261, 0.4268], ["O", "2i", 0.1715, 0.8738, 0.4029], ["O", "2i", 0.1831, 0.485, 0.9879], ["O", "2i", 0.2478, 0.6371, 0.1999], ["O", "2i", 0.2639, 0.3616, 0.6477], ["O", "2i", 0.299, 0.8882, 0.1721], ["O", "2i", 0.3107, 0.1977, 0.2435], ["O", "2i", 0.3185, 0.6183, 0.6219], ["O", "2i", 0.3431, 0.8949, 0.5927], ["O", "2i", 0.3863, 0.0902, 0.8713], ["O", "2i", 0.3942, 0.376, 0.4138], ["O", "2i", 0.4316, 0.6244, 0.3942], ["O", "2i", 0.4419, 0.3544, 0.8393], ["O", "2i", 0.4842, 0.8783, 0.3657], ["O", "2i", 0.5006, 0.6016, 0.8387], ["H", "2i", 0.0033, 0.0929, 0.3273], ["H", "2i", 0.0786, 0.4596, 0.7239], ["H", "2i", 0.1036, 0.2147, 0.9355], ["H", "2i", 0.1005, 0.5351, 0.2336], ["H", "2i", 0.1405, 0.7461, 0.6824], ["H", "2i", 0.1686, 0.094, 0.0753], ["H", "2i", 0.2634, 0.4868, 0.0478], ["H", "2i", 0.2593, 0.4309, 0.9351], ["H", "2i", 0.3795, 0.0865, 0.2799], ["H", "2i", 0.3932, 0.2456, 0.2328]], "relaxed_in": "r²SCAN", "before_relaxation": {"source": "a calculated one from the Materials Project", "space_group": "P-1", "cell": {"a": 8.643, "b": 10.254, "c": 10.939, "alpha": 69.04, "beta": 87.06, "gamma": 67.04}, "sites": [["K", "2i", 0.1784, 0.2079, 0.4892], ["K", "2i", 0.2645, 0.8287, 0.9206], ["Li", "2i", 0.0604, 0.3386, 0.1357], ["V", "2i", 0.1708, 0.7914, 0.2722], ["V", "2i", 0.3133, 0.4966, 0.5189], ["V", "2i", 0.3758, 0.7906, 0.5025], ["V", "2i", 0.4696, 0.1995, 0.77], ["V", "2i", 0.4736, 0.5073, 0.2475], ["O", "2i", 0.0222, 0.1062, 0.7987], ["O", "2i", 0.0267, 0.4763, 0.249], ["O", "2i", 0.0406, 0.7986, 0.7203], ["O", "2i", 0.0753, 0.2045, 0.0288], ["O", "2i", 0.1264, 0.6264, 0.4241], ["O", "2i", 0.1723, 0.8721, 0.4027], ["O", "2i", 0.1749, 0.4895, 0.9867], ["O", "2i", 0.2503, 0.6381, 0.1961], ["O", "2i", 0.2642, 0.3617, 0.6472], ["O", "2i", 0.2995, 0.8892, 0.1704], ["O", "2i", 0.3103, 0.1993, 0.2439], ["O", "2i", 0.3179, 0.617, 0.6224], ["O", "2i", 0.34, 0.8917, 0.5964], ["O", "2i", 0.3877, 0.0892, 0.8701], ["O", "2i", 0.3977, 0.3773, 0.4118], ["O", "2i", 0.4334, 0.6244, 0.3936], ["O", "2i", 0.4405, 0.3524, 0.8419], ["O", "2i", 0.4816, 0.8783, 0.3666], ["O", "2i", 0.496, 0.5999, 0.8415], ["H", "2i", 0.0018, 0.0913, 0.3288], ["H", "2i", 0.0757, 0.4642, 0.72], ["H", "2i", 0.0976, 0.2423, 0.9375], ["H", "2i", 0.1043, 0.5274, 0.2414], ["H", "2i", 0.1385, 0.7473, 0.6798], ["H", "2i", 0.1658, 0.1022, 0.0679], ["H", "2i", 0.2356, 0.5143, 0.0419], ["H", "2i", 0.2636, 0.4328, 0.9426], ["H", "2i", 0.3775, 0.0884, 0.2762], ["H", "2i", 0.3914, 0.246, 0.237]]}}, "values": {"formation_energy_eV_per_atom": -1.925, "energy_above_hull_meV_per_atom": 6, "cohesive_energy_eV_per_atom": 4.74, "band_gap_eV": 2.61, "gap_is_direct": true, "least_direct_gap_eV": 2.61, "density_g_per_cm3": 2.77, "volume_Å3_per_atom": 10.6, "magnetic_order": "none", "dimensions_of_bonding": 3, "is_polar": false, "nearest_neighbours_Å": {"O–H": 0.96, "V–O": 1.59, "Li–O": 2.06, "K–O": 2.68}, "neighbours": {"K1": "10 O (8 at 2.76 to 3.06 and 2 at 3.43 to 3.52 Å) [4 more O at 3.81 to 3.90 Å]", "K2": "10 O at 2.68 to 3.50 Å [2 more O at 3.83 to 3.84 Å]", "Li": "6 O at 2.06 to 2.22 Å [LiO₆ octahedron, angles 86 to 98°]", "V1, V3 and V4": "6 O (1 at 1.59 to 1.60, 4 at 1.81 to 2.03 and 1 at 2.27 to 2.40 Å) [VO₆ octahedron, uneven bonds, angles 73 to 106°]", "V2 and V5": "6 O at 1.62 to 2.23 Å [VO₆ octahedron, uneven bonds, angles 74 to 107°]", "O1 and O13": "1 V at 1.60 Å and 2 K (1 at 2.68 to 2.76 and 1 at 3.50 to 3.52 Å)", "O2, O4 and O11": "2 H at 0.96 to 0.98 Å (103 to 105° apart), 1 Li at 2.06 to 2.17 Å and 1 K at 2.80 to 2.88 Å", "O3": "2 H at 0.97 Å (108° apart), 1 Li at 2.10 Å and 2 K at 2.95 and 3.06 Å", "O5 and O9": "2 V (1 at 1.68 to 1.72 and 1 at 1.98 to 2.03 Å) (109 to 114° apart) and 1 K at 2.77 to 2.97 Å", "O6, O10 and O17": "2 V at 1.79 to 1.89 Å (115 to 117° apart) and 1 K at 3.06 to 3.43 Å", "O7": "2 H at 0.97 and 0.98 Å (103° apart), 2 Li at 2.19 and 2.22 Å (Li–O–Li 94°) and 1 K at 3.45 Å", "O8 and O18": "2 V at 1.81 to 1.88 Å (115 to 118° apart) and 1 K at 2.89 to 3.01 Å", "O12": "1 H at 1.83 Å (bonded to another atom) and 3 V (1 at 1.94, 1 at 1.98 and 1 at 1.99 Å)", "O14": "1 V at 1.59 Å and 1 K at 3.18 Å", "O15": "3 V (1 at 1.87, 1 at 2.00 and 1 at 2.04 Å) and 1 K at 2.81 Å", "O16": "6 V at 2.03 to 2.40 Å", "O19": "1 V at 1.62 Å and 1 K at 2.78 Å", "H1, H2, H4, H5, H6, H8, H9 and H10": "1 O at 0.97 to 0.98 Å, facing 1 O at 1.81 to 1.99 Å (O–H···O 160 to 175°)", "H3": "1 O at 0.96 Å, facing 1 O at 2.37 Å (O–H···O 125°)", "H7": "1 O at 0.97 Å, facing 1 O at 2.09 Å (O–H···O 154°)"}, "shortest_distances_of_other_pairs_Å": {"V–V": 3.04, "Li–Li": 3.24, "K–V": 3.58, "K–Li": 3.63}, "lowest_mixture_of_other_formulas": [{"formula": "H2O", "space_group": "Cmc2_1", "share_of_atoms": 0.405, "formation_energy_eV_per_atom": -1.045, "structure_is_from": "the Materials Project"}, {"formula": "K3V5O14", "space_group": "P31m", "share_of_atoms": 0.297, "formation_energy_eV_per_atom": -2.544, "structure_is_from": "the Materials Project"}, {"formula": "KV3O8", "space_group": "P2_1/m", "share_of_atoms": 0.162, "formation_energy_eV_per_atom": -2.523, "structure_is_from": "the Materials Project"}, {"formula": "LiVO3", "space_group": "C2/c", "share_of_atoms": 0.135, "formation_energy_eV_per_atom": -2.531, "structure_is_from": "the Materials Project"}], "energy_above_that_mixture_meV_per_atom": 6}, "notes_on_the_results": {"notes": ["DFT reaches this structure both by itself and after a learned potential has taken the relaxation's first steps. No distortion of lower symmetry was looked for, except any that an order of spins or orbitals brings, so the crystal may be unstable against one.", "Through its 6 O, Li shares an edge with 1 Li. Through their 6 O, V1 and V4 each share edges with 4 V, and a corner with 1 V (V–O–V 169 to 171°). Through its 6 O, V2 shares edges with 7 V, and corners with 2 V (V–O–V 169 to 171°). Through their 6 O, V3 and V5 each share edges with 5 V, and a corner with 1 V (V–O–V 168°). That count leaves out K.", "The relaxed crystal is itself among the listed phases, one from the Materials Project, and the Materials Project or the COD lists a sample in its space group.", "No moments survive from a start with parallel spins.", "The band gap is direct, at Γ. The conduction bands are as low at the zone-boundary point k = (0.5, 0.5, 0.5), to within 0.01 eV. Here k is in the reciprocal axes of the conventional cell."]}, "run_times": {"relaxation_and_ground_state": ["The learned potential PET-OMat, first guess at the structure, which DFT may not use (74 atoms): 27 s on 4 vCPUs (Intel Xeon).", "r²SCAN single point, 3 runs (74 atoms): from 25 s (12 k-points, spin-polarised) to 37 s (60 k-points) on 16 vCPUs (AMD EPYC), summing to 93 s.", "r²SCAN relaxation, 3 runs (74 atoms): from 13 s (18 k-points, 2 steps) to 71 s (12 k-points, 20 steps) on 16 vCPUs (AMD EPYC), summing to 1.8 min.", "r²SCAN single point with band energies, 2 runs (74 atoms, 18 k-points): 23 s (bands at 23 k-points) and 46 s (bands at 69 k-points) on 16 vCPUs (AMD EPYC).", "Together these used 74 vCPU-minutes."]}}